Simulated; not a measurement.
{"formula": "MnIn3Cl5", "space_group": "I4/mcm", "property": "refractive index and optical absorption", "method": {"name": "r²SCAN+U+rVV10 by independent particles, moved to HSE06's gap, without excitons, local fields, phonons or spin–orbit coupling", "program": "dft", "known_error": "We have no test on magnets, and in our tests on 54 other crystals with direct gaps over 1.2 eV, it missed the refractive index measured below the gap by 3% on average."}, "notes": ["In a magnet one shift for all transitions is crude, and those within an ion's own shell, which colour many such crystals, are missing.", "Spin–orbit coupling, which is left out, may change the gap and this spectrum.", "The onsets share the error of HSE06's gap. We have no test on such magnets, and in our tests on 44 magnetic insulators of 3d metals HSE06 missed the measured gap by 0.7 eV on average.", "Coordinates of k are in the reciprocal axes of the conventional cell.", "The remaining notes are on the crystal's structure and ground state.", "In our tests on five chlorides and bromides, the gap in r²SCAN with a U was up to 1.5 eV too narrow.", "r²SCAN+U+rVV10 can choose the wrong magnetic order, or give one to a crystal that really has none."], "values": {"refractive_index_at_long_wavelengths": 2.22, "electronic_permittivity": 4.91, "refractive_index_at_589_nm": 2.38, "refractive_index_at_589_nm_by_polarisation": {"across c": 2.45, "along c": 2.24}, "birefringence_at_long_wavelengths": 0.123, "birefringence_at_589_nm": 0.207, "abbe_number": null, "onset_of_direct_absorption_at_1_per_μm_eV": 2.52, "onset_above_band_gap_eV": 0.01, "onset_of_direct_absorption_at_10_per_μm_eV": 3.52, "direct_absorption_at_589_nm_per_μm": 0, "efficiency_of_an_ideal_solar_cell_0.5_μm_thick_by_direct_absorption_percent": 11.8}, "structure": {"cell": {"a": 7.976, "c": 15.318}, "sites": [["Mn", "4b", 0, 0.5, 0.25], ["In", "4a", 0, 0, 0.25], ["In", "8h", 0.1524, 0.6524, 0], ["Cl", "4c", 0, 0, 0], ["Cl", "16l", 0.1646, 0.6646, 0.3462]], "relaxed_in": "r²SCAN+U+rVV10 (U = 1.7 eV on Mn)", "starting_structure": "a calculated one from the Alexandria database"}, "ground_state": {"method": "r²SCAN+U+rVV10", "program": "dft", "energy_above_hull_meV_per_atom": 48, "magnetic_order": "antiferromagnetic"}, "notes_on_the_results": {"notes": ["Every transition is moved up by 0.42 eV, which makes the least direct gap 2.51 eV, as in HSE06. That is also its band gap.", "The transition across r²SCAN+U+rVV10's least direct gap, at the zone-boundary point k = (0, 0, 1), is allowed: its Kane energy 2|p|²/m is 1.65 eV, as a mean over polarisations (2.5 across c and 0.00 along c). That is summed over the 2 transitions within about 0.03 eV of the lowest.", "Some polarisation reaches 1 per μm at 2.51 eV, and at 3.45 eV all of them do, a spread of 0.94 eV. By axis, it is first reached at 2.51 eV across c and 3.45 eV along c.", "Up to 10 eV, the mean ε₂, smoothed by 0.1 eV, has peaks of 4.7 at 3.8 eV, 5.1 at 4.6 eV and 6.8 at 5.8 eV.", "The mean index rises by 0.2334 from 656 to 486 nm, for an Abbe number of 5.9, which doesn't count, since the crystal absorbs at or near those wavelengths.", "Sunlight (AM1.5G) offers 6.1 mA/cm² above the band gap of 2.51 eV, of which a film 500 nm thick on a mirror, with no reflection at its front, absorbs 5.8. With only the radiative loss of a perfect absorber with that gap, a film's efficiency would be 11.8%."]}, "run_times": {"this_property": ["HSE06 single point, 2 runs (18 atoms, 16 k-points, spin-polarised): 25 to 34 s each on 16 vCPUs (Intel Xeon).", "PBEsol+U single point (18 atoms, 9 k-points, spin-polarised): 13 s on 4 vCPUs (Intel Xeon).", "r²SCAN+U+rVV10 single point with independent-particle optics (18 atoms, 75 k-points, 187 bands, k·p interpolation between the k-points, spin-polarised): 77 s on 16 vCPUs (Intel Xeon).", "r²SCAN+U+rVV10 single point with independent-particle optics (18 atoms, 75 k-points, 1 k-point for the optics, 43 empty bands, spin-polarised): 69 s on 16 vCPUs (Intel Xeon).", "Together these used 56 vCPU-minutes."]}}